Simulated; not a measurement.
{"formula": "BeFeGe2O6", "space_group": "C2/c", "property": "effective masses", "method": {"name": "r²SCAN+U without spin–orbit coupling or phonons, as the bare bands' conductivity masses, averaged over each edge's carriers at 300 K", "program": "The DFT code and BoltzTraP2 26.3.1"}, "notes": ["A carrier's mass is the harmonic mean over directions.", "The distance to the next band is the least at one k-point, among the states within 0.1 eV of the edge.", "The moments are held in their order, which a real crystal may have lost at 300 K. Another order, even of nearly the same energy, can halve or double a heavy mass.", "Values are capped at 50 mₑ. A heavier mass is only rough, and the interpolation's noise can make it far too light.", "These masses can depend strongly on the U, and with the same U two codes differed by a quarter in one of our tests. Real carriers in such a crystal may hop as small polarons, which are left out.", "Coordinates of k are in the reciprocal axes of the conventional cell.", "The remaining notes are on the crystal's structure and ground state.", "In our tests on oxides, the gap in r²SCAN with a U missed measured ones by 0.5 eV on average, and was about as often too wide as too narrow.", "r²SCAN+U can choose the wrong magnetic order, or give one to a crystal that really has none."], "caution": "Some of these results are doubtful; see the notes after them.", "values": {"electron_mass_mₑ": 0.42, "electron_masses_by_direction_mₑ": {"along a": 0.4, "along b": 0.41, "normal to the ab plane": 0.44}, "electron_density_of_states_mass_mₑ": 0.41, "effective_density_of_conduction_states_at_300_K_per_cm3": 6.5e+18, "conduction_bottom_at": "Γ", "distance_to_the_next_conduction_band_of_its_spin_eV": 1.12, "hole_mass_mₑ": "over 50", "hole_masses_by_direction_mₑ": {"along a": "over 50", "along b": "over 50", "normal to the ab plane": "over 50"}, "hole_density_of_states_mass_mₑ": 18, "effective_density_of_valence_states_at_300_K_per_cm3": 1.9e+21, "valence_top_at": "zone-boundary point k = (1, 0, −0.5)", "distance_to_the_next_valence_band_of_its_spin_eV": 1.16}, "structure": {"cell": {"a": 9.662, "b": 9.492, "c": 5.308, "beta": 112.35}, "sites": [["Be", "4e", 0, 0.1928, 0.25], ["Fe", "4e", 0, 0.8891, 0.25], ["Ge", "8f", 0.1883, 0.4101, 0.6903], ["O", "8f", 0.1001, 0.2548, 0.5493], ["O", "8f", 0.1135, 0.0877, 0.167], ["O", "8f", 0.1385, 0.445, 0.97]], "relaxed_in": "r²SCAN+U (U = 2.5 eV on Fe)", "starting_structure": "a calculated one from the Alexandria database"}, "ground_state": {"method": "r²SCAN+U", "program": "dft", "energy_above_hull_meV_per_atom": 50, "magnetic_order": "antiferromagnetic", "kind_of_order_is_decided_in_this_method": false}, "notes_on_the_results": {"notes": ["Holes, whose edge lies at the zone-boundary point k = (1, 0, −0.5): 50 mₑ along a, 68 along b and 69 normal to the ab plane, with a harmonic mean of 61. Their density-of-states mass, with all bands and valleys, is 18.0 mₑ. At the edge's own wavevector, the next band of its spin lies 1.21 eV lower. Among the states within 0.1 eV of the edge, that vertical distance falls to about 1.16 eV.", "The remaining notes are on the crystal's structure and ground state.", "The magnetic order is undecided, since the lowest states are too close to rank with confidence.", "The gap depends on the order: in r²SCAN+U and on the same k-points, another state, with a net moment of 4.0 μB per formula unit, has a gap that is 0.12 eV narrower."], "on_the_method": {"known_error": "We have no test on magnets or on bands as narrow as its holes', whose masses depend strongly on the functional and the U, and whose real carriers often hop as small polarons."}}, "run_times": {"this_property": ["r²SCAN+U single point with band energies, 5 runs (20 atoms, 168 k-points, spin-polarised): from 49 s (bands at 132 k-points) to 3.1 min (bands at 320 k-points) on 16 vCPUs (Intel Xeon), summing to 7.0 min.", "BoltzTraP2, band interpolation and Boltzmann transport (20 atoms, 4 bands, 267 irreducible k-points): 4 s on 4 vCPUs (Intel Xeon).", "Together these used 1.9 vCPU-hours."]}}